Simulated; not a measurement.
{"formula": "Y3Ru2Ga3", "space_group": "Cmcm", "property": "plasma frequency and Fermi velocity", "method": {"name": "r²SCAN", "program": "The DFT code and BoltzTraP2 26.3.1", "known_error": "In our tests on 28 metals, its plasma frequencies missed the measured ones by 13% in the median and were mostly too high, most of all in the magnets Fe and FeSn, at 1.7 and 2.6 times the measured."}, "notes": ["BoltzTraP2 interpolated the bands from 5740 irreducible k-points. The sums over the Fermi surface are at 300 K, without spin–orbit coupling. The plasma frequency is Drude's, unscreened. All electrons are taken to have one mean free path λ, which isn't calculated. Correlations that make electrons heavier are left out."], "structure": {"cell": {"a": 4.441, "b": 10.079, "c": 14.469}, "sites": [["Y", "4c", 0, 0.1149, 0.25], ["Y", "8f", 0, 0.4102, 0.1074], ["Ru", "8f", 0, 0.2845, 0.5839], ["Ga", "4c", 0, 0.8077, 0.25], ["Ga", "8f", 0, 0.1153, 0.045]], "relaxed_in": "r²SCAN", "starting_structure": "a calculated one from the Alexandria database"}, "values": {"plasma_frequency_eV": 2.29, "rms_fermi_velocity_1e5_m_per_s": 2.73, "resistivity_times_mean_free_path_1e-16_ohm_m2": 27.3, "lowest_plasma_frequency_eV": 2.08, "highest_plasma_frequency_eV": 2.42, "resistivity_times_mean_free_path_along_best_axis_1e-16_ohm_m2": 25.4, "resistivity_times_mean_free_path_along_worst_axis_1e-16_ohm_m2": 31.8}, "ground_state": {"method": "r²SCAN", "program": "dft", "energy_above_hull_meV_per_atom": 0, "magnetic_order": "none"}, "notes_on_the_results": {"notes": ["The plasma frequency is 2.42 eV along a, 2.35 along c and 2.08 along b, with a root mean square of 2.29. On their own k-mesh, these sums have 0.54 states per eV and atom at the Fermi level.", "The resistivity times λ is 25.4 × 10⁻¹⁶ Ω m² along a, 25.6 along c and 31.8 along b, with a harmonic mean of 27.3."]}, "run_times": {"this_property": ["r²SCAN single point with band energies, 16 runs (16 atoms, 160 k-points): from 10 s (bands at 60 k-points) to 1.7 min (bands at 1,046 k-points) on 16 vCPUs, summing to 14 min.", "BoltzTraP2, band interpolation and Boltzmann transport, 5 runs (16 atoms): from 3 s (9 bands, 60 irreducible k-points) to 24 s (10 bands, 2,092 irreducible k-points) on 4 vCPUs (AMD EPYC), summing to 42 s.", "BoltzTraP2, band interpolation and Boltzmann transport (16 atoms, 10 bands, 5,740 irreducible k-points): 2.0 min on 32 vCPUs (Intel Xeon).", "Together these used 5.0 vCPU-hours."]}}